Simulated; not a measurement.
{"formula": "MnCoNi4", "space_group": "Pmmm", "property": "relaxed structure and formation energy", "method": {"name": "r²SCAN", "program": "dft", "known_error": "On magnetic metals in our tests, it missed measured formation enthalpies by 0.08 eV per atom and volumes by 2% on average. Its competing phases and elements may have used any of our builds. Put on one zero, their energies agreed within 0.13 meV per atom in nine of ten, but about one magnetic run in fifty ended in another state."}, "notes": ["A learned potential took the relaxation's first steps, and DFT finished it. No distortion of lower symmetry was looked for, except any that an order of spins or orbitals brings, so the crystal may be unstable against one.", "The hull is built from a list of measured and predicted phases of these elements, in the same method. Most of those were relaxed by a learned potential and then loosely by DFT, which in a few left the potential's cell as it was.", "In our tests the cohesive energies of 22 transition metals missed by 0.4 eV per atom on average, and a compound carries its elements' errors in proportion.", "The states at the Fermi level are averaged over about 0.1 eV.", "A label such as Ni1 counts that element's sites, in the structure's order.", "Our list of phases has no other structure of this formula, so none was compared.", "r²SCAN puts the magnetic metals Cr, Fe and Co too low in energy beside many of their compounds, so one that has been made can seem unstable, most of all where that element is among its competing phases. In our tests, the formation energies of CoSb, Co₂P, Zr₂Co, HfCo₂, FeGe, FeSi and Cr₃Si lay about 0.1 to 0.2 eV per atom above measured ones, but those of Pt's alloys with Cr or Fe (CrPt₃, FePt, FePt₃ and Fe₃Pt) lay about as far below.", "r²SCAN can give a metal moments that are too large, or that the real one lacks, and can choose the wrong order."], "structure": {"cell": {"a": 2.53, "b": 3.452, "c": 7.593}, "sites": [["Mn", "1a", 0, 0, 0], ["Co", "1h", 0.5, 0.5, 0.5], ["Ni", "2q", 0, 0, 0.3389], ["Ni", "2t", 0.5, 0.5, 0.1745]], "relaxed_in": "r²SCAN", "before_relaxation": {"source": "a calculated one from the Alexandria database", "space_group": "Pmmm", "cell": {"a": 2.542, "b": 3.483, "c": 7.611}, "sites": [["Mn", "1a", 0, 0, 0], ["Co", "1h", 0.5, 0.5, 0.5], ["Ni", "2q", 0, 0, 0.3371], ["Ni", "2t", 0.5, 0.5, 0.1712]]}}, "values": {"formation_energy_eV_per_atom": -0.056, "energy_above_hull_meV_per_atom": 87, "cohesive_energy_eV_per_atom": 4.48, "band_gap_eV": 0.0, "states_at_fermi_level_per_eV_per_atom": 0.85, "unenhanced_sommerfeld_coefficient_mJ_per_K2_per_mol_of_atoms": 2.0, "density_g_per_cm3": 8.73, "volume_Å3_per_atom": 11.05, "magnetic_order": "ferromagnetic", "kind_of_order_is_decided_in_this_method": true, "net_moment_μB_per_formula_unit": 8.14, "dimensions_of_bonding": 3, "is_polar": false, "nearest_neighbours_Å": {"Ni–Ni": 2.45, "Co–Ni": 2.46, "Mn–Ni": 2.52}, "neighbours": {"Mn": "10 Ni (8 at 2.52 and 2 at 2.57 Å) and 2 Mn at 2.53 Å [cuboctahedron]", "Co": "10 Ni (8 at 2.46 and 2 at 2.47 Å) and 2 Co at 2.53 Å [cuboctahedron]", "Ni1": "7 Ni (1 at 2.45, 4 at 2.48 and 2 at 2.53 Å), 4 Co at 2.46 Å and 1 Mn at 2.57 Å [cuboctahedron]", "Ni2": "1 Co at 2.47 Å, 7 Ni (4 at 2.48, 2 at 2.53 and 1 at 2.65 Å) and 4 Mn at 2.52 Å [cuboctahedron]"}, "lowest_mixture_of_other_formulas": [{"formula": "MnNi3", "space_group": "Pm-3m", "share_of_atoms": 0.667, "formation_energy_eV_per_atom": -0.203, "structure_is_from": "the Materials Project"}, {"formula": "CoNi", "space_group": "Pmma", "share_of_atoms": 0.333, "formation_energy_eV_per_atom": -0.024, "structure_is_from": "our own calculations"}], "energy_above_that_mixture_meV_per_atom": 87}, "notes_on_the_results": {"notes": ["The formation energy is relative to antiferromagnetic δ-Mn (lower in r²SCAN than its usual form), ferromagnetic fcc Co (lower in r²SCAN than its usual form) and ferromagnetic fcc Ni."]}, "run_times": {"relaxation_and_ground_state": ["The learned potential PET-OMat, first guess at the structure, which DFT may not use (6 atoms): 11 s on 4 vCPUs (AMD EPYC).", "r²SCAN single point, 11 runs (spin-polarised): from 7 s (6 atoms, 140 k-points) to 49 s (6 atoms, 1,320 k-points) on 4 vCPUs, summing to 4.5 min.", "r²SCAN single point, 6 runs (spin-polarised): from 6 s (12 atoms, 256 k-points, light settings) to 38 s (24 atoms, 360 k-points) on 16 vCPUs (AMD EPYC), summing to 2.2 min.", "r²SCAN relaxation, 5 runs (spin-polarised): from 8 s (6 atoms, 576 k-points, 7 steps) to 44 s (24 atoms, 144 k-points, 6 steps) on 16 vCPUs, summing to 2.0 min.", "r²SCAN single point with band energies (6 atoms, 1,320 k-points, bands at 509 k-points, spin-polarised): 15 s on 16 vCPUs (AMD EPYC).", "Together these used 90 vCPU-minutes."]}}